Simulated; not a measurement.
{"material": "amorphous SiO₂/largely crystalline HfO₂ with an oxide layer of 50% Bi and 50% Ge", "family": "dipole layers between amorphous silica and largely crystalline hafnia", "design": {"dopant": "Ge", "codopant": "Bi", "share": 50}, "added_cations_1e14_per_cm2": {"Bi": 3.63, "Ge": 3.63}, "method": "Learned potentials made this structure. NEP89 quenched the two films, and PET-MAD relaxed them, and then, with every mass set to 25 u, melted the middle of the stack at 5000 K, held it at 3200 K for 4.5 ps, cooled it to 1400 K in 9 ps and then to 100 K, and relaxed it. r²SCAN at 500 eV (PAW, Γ point, dipole correction) then relaxed it for up to 12 steps, towards 0.12 eV/Å. Atoms tagged 0 stayed where the potentials put them, and those tagged 2 moved as one body. The undoped stacks' and crystalline oxides' values were calculated beforehand in the DFT code, with the same PAW files. A threshold shift is the vacuum step of a blank, which is the same stack with a layer of HfO₂, less this stack's.", "check_against_measurements": "This method missed its check: for six elements, differences between mean shifts were 0.32 V off, where 0.25 was allowed and predicting no change gives 0.44. That supports a large change's direction, and not its size. The other quantities are unchecked. No measured shift was compared for Bi. No measured shift was compared for Ge.", "limits": "There is no silicon channel, gate metal or fixed charge, and the layer was put at the interface by hand. The potentials have no explicit long-range electrostatics. PET-MAD's energies favour large dipoles more than r²SCAN's do, so it probably exaggerates differences between layers. The slab's free faces can set its gap. The melt's height is fixed by an assumed volume for each oxide, which the added thickness mostly repeats.", "note": "This is one small glass. Its step scatters from glass to glass by 0.6 to 1.2 V, depending on the layer, so only the mean of many is a prediction. A state's shares are as the DFT code divides it among the atoms, and another division would give other shares.", "zero_of_the_shifts": "The blank only adds HfO₂ to HfO₂, which should shift nothing, yet its vacuum step lies 0.26 ± 0.05 V from that of the stack with no layer, for an unknown cause. So the zero of these shifts is unsure by about that much, and those from the blank were mostly more negative than the measured ones.", "threshold_shift_of_all_cells_V": {"mean": -0.493, "standard_error": 0.067, "cells": 128, "mean_from_the_stack_with_no_layer": -0.228}, "r2SCAN": {"vacuum_step_hafnia_less_silica_eV": -1.079, "slab_gap_eV": 3.413, "highest_filled_state_shares": {"O": 0.91, "Si": 0.0, "Hf": 0.03, "Ge": 0.0, "Bi": 0.06}, "lowest_empty_state_shares": {"O": 0.4, "Si": 0.01, "Hf": 0.02, "Ge": 0.06, "Bi": 0.52}, "threshold_shift_V": -0.617, "largest_force_left_eV_per_angstrom": 0.029, "dopants": {"Bi": {"effective_coordination_number": 3.78, "oxygen_bond_angstrom": 2.178, "share_of_its_oxygens_on_Si": 0.2, "share_of_its_oxygens_on_Hf": 0.67}, "Ge": {"effective_coordination_number": 4.21, "oxygen_bond_angstrom": 1.774, "share_of_its_oxygens_on_Si": 0.25, "share_of_its_oxygens_on_Hf": 0.56}}, "Si_O_Si_bridges": 44, "oxygens_on_one_Si": 8, "O_O_bonds": 0}, "structure_from_the_learned_potentials": {"cell_angstrom": [10.5, 10.5, 30.0], "elements": "O O O O O Si Si O O O O O O O Si O O Si O O O Si Si Si Si O O Si O O O Si O Si O O O O O O O Si O O O Si O Si O O Si Si O O Si O Si O O Si Si O O O Si O Si O O Si O Si O O O O Hf Hf O Hf Hf O O O O O O O O Hf O O Hf Hf O Hf O Hf Hf O O O Hf O Hf Hf O Hf O Hf O O O O Hf O Hf Hf O Hf O Hf O Hf O O O O O O O O O O O O O O O Hf Hf Hf O O Ge Ge Bi O O Ge Ge Bi O O O O O O Bi O Bi O O O O O", "tags": "0001000011000001111000010111010011111001001001101011111011010011100111102112122122111112222121222111112112221121221212221112111222121122212121121111111111111111111111", "positions_angstrom": [[8.595, 2.858, 5.497], [7.49, 2.323, 7.808], [4.572, 2.184, 8.092], [5.891, 8.04, 14.612], [8.938, 7.068, 8.749], [7.246, 3.088, 6.399], [4.482, 1.883, 6.503], [7.182, 4.684, 6.681], [7.734, 3.85, 12.308], [3.377, 0.421, 10.068], [0.291, 10.341, 8.162], [3.583, 8.041, 6.046], [9.866, 8.601, 6.456], [5.073, 6.066, 6.61], [10.054, 2.414, 6.1], [10.188, 4.582, 11.971], [2.348, 4.079, 11.97], [4.588, 1.425, 9.576], [6.238, 0.33, 14.485], [5.875, 2.416, 5.819], [7.478, 7.368, 6.647], [3.532, 6.531, 6.65], [8.811, 2.454, 8.73], [4.291, 7.727, 14.413], [6.568, 6.095, 7.184], [8.773, 3.689, 9.807], [4.771, 8.615, 10.038], [6.268, 3.656, 13.012], [2.935, 6.519, 8.17], [3.636, 5.034, 10.028], [10.207, 0.818, 5.762], [3.209, 9.513, 6.633], [5.034, 4.465, 12.286], [9.467, 10.424, 12.137], [2.34, 8.373, 10.632], [6.338, 4.142, 14.534], [8.963, 1.146, 9.608], [2.65, 5.409, 5.836], [6.499, 6.269, 8.805], [4.377, 2.628, 10.628], [4.184, 0.282, 6.258], [2.167, 3.931, 6.377], [1.072, 5.516, 10.035], [8.343, 9.506, 8.275], [10.048, 2.59, 7.71], [7.645, 6.953, 9.77], [5.949, 2.089, 12.76], [9.527, 10.202, 9.172], [8.135, 5.99, 10.956], [0.786, 3.398, 5.674], [3.865, 4.018, 11.257], [2.405, 7.92, 12.194], [9.83, 9.677, 10.704], [5.937, 0.456, 9.72], [1.16, 5.184, 11.633], [2.064, 4.099, 8.011], [3.343, 9.313, 9.79], [3.873, 7.606, 12.831], [1.741, 9.798, 6.038], [8.719, 4.5, 11.213], [8.673, 8.107, 7.48], [3.147, 9.31, 8.236], [1.476, 6.585, 12.388], [5.642, 9.954, 12.071], [5.996, 9.501, 10.549], [3.262, 2.797, 5.972], [2.335, 5.307, 9.082], [7.211, 8.407, 10.409], [7.93, 0.396, 12.279], [6.453, 0.573, 12.918], [10.168, 9.847, 17.351], [0.245, 10.005, 6.572], [3.926, 2.716, 24.436], [4.983, 2.756, 20.836], [9.08, 1.79, 15.817], [1.484, 2.715, 24.496], [8.889, 0.939, 20.343], [2.633, 4.465, 24.071], [9.133, 7.964, 22.482], [1.028, 9.893, 19.087], [0.045, 6.214, 22.972], [9.174, 9.72, 24.432], [6.281, 2.85, 17.039], [4.793, 4.32, 18.857], [1.089, 0.563, 14.972], [5.011, 9.668, 20.81], [9.736, 9.412, 13.388], [9.173, 2.719, 24.434], [6.732, 2.717, 24.489], [2.632, 0.965, 24.07], [6.413, 0.967, 22.671], [7.75, 2.583, 20.407], [7.879, 4.466, 24.063], [3.51, 4.431, 20.421], [1.484, 9.713, 24.495], [0.047, 2.716, 22.966], [9.136, 0.973, 22.478], [2.45, 7.546, 16.561], [3.731, 0.907, 20.416], [7.358, 4.506, 18.868], [0.745, 8.256, 15.421], [1.875, 4.0, 19.004], [2.632, 7.964, 24.072], [5.202, 0.95, 19.013], [0.936, 5.9, 18.94], [5.295, 6.217, 22.962], [6.409, 4.467, 22.672], [7.88, 7.966, 24.064], [6.06, 5.776, 16.968], [6.187, 2.749, 19.061], [3.885, 0.967, 22.484], [8.109, 9.58, 15.908], [6.733, 6.217, 24.488], [3.926, 9.719, 24.442], [8.866, 7.923, 20.367], [3.884, 7.971, 22.485], [3.574, 7.964, 20.347], [7.882, 0.967, 24.062], [1.161, 0.966, 22.68], [0.048, 9.714, 22.965], [10.246, 6.164, 20.819], [8.833, 4.51, 20.34], [7.684, 6.26, 20.618], [5.295, 2.716, 22.963], [2.336, 8.53, 18.313], [7.85, 0.702, 18.339], [2.492, 2.599, 20.9], [1.159, 4.467, 22.685], [1.486, 6.214, 24.503], [3.928, 6.217, 24.439], [10.286, 9.758, 20.747], [6.734, 9.718, 24.49], [3.422, 8.808, 15.254], [2.268, 1.102, 18.928], [9.13, 4.473, 22.479], [3.882, 4.471, 22.482], [9.174, 6.216, 24.443], [10.312, 2.842, 20.839], [1.161, 7.961, 22.683], [6.214, 9.606, 18.995], [5.294, 9.718, 22.966], [6.228, 6.233, 19.121], [7.749, 9.739, 20.458], [6.411, 7.968, 22.673], [1.179, 2.476, 19.64], [6.356, 9.47, 15.542], [7.536, 4.281, 16.325], [4.996, 7.922, 18.954], [3.746, 6.38, 15.197], [0.786, 9.512, 14.234], [8.824, 0.427, 16.886], [9.519, 7.761, 16.815], [3.098, 6.037, 17.742], [5.664, 9.656, 17.068], [0.742, 6.411, 16.971], [9.907, 4.682, 18.711], [4.962, 6.134, 20.801], [1.869, 9.24, 12.928], [4.246, 4.692, 16.597], [10.302, 7.846, 18.912], [0.091, 2.206, 14.286], [10.33, 1.279, 12.446], [10.394, 1.294, 18.979], [7.543, 7.879, 18.683], [2.435, 6.254, 20.379], [2.477, 9.678, 20.587]]}, "structure_after_r2SCAN": {"cell_angstrom": [10.5, 10.5, 30.0], "elements": "O O O O O Si Si O O O O O O O Si O O Si O O O Si Si Si Si O O Si O O O Si O Si O O O O O O O Si O O O Si O Si O O Si Si O O Si O Si O O Si Si O O O Si O Si O O Si O Si O O O O Hf Hf O Hf Hf O O O O O O O O Hf O O Hf Hf O Hf O Hf Hf O O O Hf O Hf Hf O Hf O Hf O O O O Hf O Hf Hf O Hf O Hf O Hf O O O O O O O O O O O O O O O Hf Hf Hf O O Ge Ge Bi O O Ge Ge Bi O O O O O O Bi O Bi O O O O O", "tags": "0001000011000001111000010111010011111001001001101011111011010011100111102112122122111112222121222111112112221121221212221112111222121122212121121111111111111111111111", "positions_angstrom": [[8.595, 2.858, 5.497], [7.49, 2.323, 7.808], [4.572, 2.184, 8.092], [5.946, 7.59, 14.41], [8.938, 7.068, 8.749], [7.246, 3.088, 6.399], [4.482, 1.883, 6.503], [7.182, 4.684, 6.681], [7.638, 3.737, 12.208], [3.399, 0.342, 10.096], [0.291, 10.341, 8.162], [3.583, 8.041, 6.046], [9.866, 8.601, 6.456], [5.073, 6.066, 6.61], [10.054, 2.414, 6.1], [10.12, 4.506, 11.955], [2.272, 3.968, 11.926], [4.576, 1.375, 9.564], [6.164, -0.023, 14.486], [5.875, 2.416, 5.819], [7.478, 7.368, 6.647], [3.532, 6.531, 6.65], [8.811, 2.454, 8.73], [4.356, 7.21, 14.286], [6.568, 6.095, 7.184], [8.751, 3.704, 9.766], [4.804, 8.544, 9.944], [6.234, 3.434, 12.977], [2.935, 6.519, 8.17], [3.61, 5.015, 10.066], [10.207, 0.818, 5.762], [3.209, 9.513, 6.633], [4.958, 4.263, 12.354], [9.524, 10.231, 12.191], [2.392, 8.247, 10.604], [6.36, 3.807, 14.525], [8.969, 1.146, 9.614], [2.65, 5.409, 5.836], [6.499, 6.269, 8.805], [4.33, 2.575, 10.603], [4.184, 0.282, 6.258], [2.167, 3.931, 6.377], [1.041, 5.46, 10.008], [8.343, 9.506, 8.275], [10.048, 2.59, 7.71], [7.655, 6.926, 9.77], [5.971, 1.853, 12.752], [9.527, 10.202, 9.172], [8.108, 5.957, 10.964], [0.786, 3.398, 5.674], [3.804, 3.94, 11.262], [2.469, 7.714, 12.14], [9.85, 9.638, 10.679], [5.934, 0.418, 9.703], [1.093, 5.081, 11.599], [2.064, 4.099, 8.011], [3.362, 9.238, 9.783], [3.91, 7.219, 12.703], [1.741, 9.798, 6.038], [8.658, 4.451, 11.2], [8.673, 8.107, 7.48], [3.147, 9.31, 8.236], [1.423, 6.474, 12.357], [5.646, 9.8, 12.025], [6.006, 9.441, 10.491], [3.262, 2.797, 5.972], [2.335, 5.307, 9.082], [7.245, 8.385, 10.385], [7.981, 0.159, 12.409], [6.466, 0.339, 12.95], [10.145, 9.183, 17.234], [0.245, 10.005, 6.572], [3.915, 1.972, 24.283], [4.984, 2.031, 20.673], [9.156, 1.287, 15.851], [1.474, 1.971, 24.344], [8.885, 0.213, 20.205], [2.623, 3.721, 23.918], [9.123, 7.22, 22.33], [1.047, 9.168, 18.944], [0.034, 5.47, 22.82], [9.164, 8.976, 24.28], [6.312, 2.197, 16.88], [4.763, 3.576, 18.676], [1.165, 0.086, 15.094], [5.006, 8.934, 20.66], [9.863, 9.094, 13.307], [9.163, 1.975, 24.282], [6.722, 1.973, 24.337], [2.622, 0.221, 23.917], [6.403, 0.223, 22.519], [7.758, 1.86, 20.262], [7.869, 3.722, 23.911], [3.505, 3.69, 20.262], [1.473, 8.969, 24.342], [0.036, 1.972, 22.814], [9.126, 0.229, 22.326], [2.472, 6.885, 16.373], [3.739, 0.176, 20.264], [7.36, 3.786, 18.742], [0.792, 7.72, 15.272], [1.861, 3.265, 18.849], [2.622, 7.22, 23.92], [5.213, 0.222, 18.872], [0.951, 5.185, 18.709], [5.284, 5.473, 22.81], [6.398, 3.723, 22.52], [7.87, 7.222, 23.912], [6.086, 5.129, 16.903], [6.195, 2.016, 18.911], [3.875, 0.223, 22.332], [8.14, 9.088, 15.68], [6.722, 5.473, 24.335], [3.916, 8.975, 24.289], [8.889, 7.192, 20.208], [3.874, 7.227, 22.333], [3.572, 7.232, 20.203], [7.872, 0.223, 23.909], [1.151, 0.222, 22.528], [0.038, 8.97, 22.813], [10.266, 5.433, 20.641], [8.862, 3.791, 20.183], [7.703, 5.534, 20.486], [5.285, 1.972, 22.811], [2.339, 7.809, 18.144], [7.845, 0.032, 18.217], [2.49, 1.86, 20.768], [1.149, 3.723, 22.532], [1.475, 5.47, 24.35], [3.918, 5.473, 24.286], [10.285, 9.01, 20.585], [6.723, 8.974, 24.338], [3.472, 8.229, 15.185], [2.287, 0.372, 18.779], [9.12, 3.729, 22.327], [3.871, 3.727, 22.33], [9.164, 5.472, 24.291], [10.321, 2.128, 20.686], [1.151, 7.217, 22.531], [6.226, 8.878, 18.857], [5.284, 8.974, 22.814], [6.242, 5.533, 19.007], [7.753, 9.014, 20.311], [6.4, 7.224, 22.521], [1.191, 1.741, 19.5], [6.38, 8.999, 15.378], [7.605, 3.66, 16.301], [4.995, 7.195, 18.808], [3.858, 5.816, 15.019], [0.875, 9.103, 14.219], [8.848, -0.176, 16.775], [9.54, 7.143, 16.618], [3.035, 5.302, 17.5], [5.723, 8.958, 16.932], [0.717, 5.76, 16.735], [9.896, 3.991, 18.51], [4.954, 5.388, 20.652], [2.043, 9.026, 12.957], [4.322, 4.033, 16.401], [10.306, 7.125, 18.723], [0.255, 1.804, 14.489], [10.385, 1.064, 12.588], [10.405, 0.568, 18.846], [7.56, 7.158, 18.55], [2.446, 5.523, 20.16], [2.472, 8.941, 20.44]]}, "run_times": ["melt and quench of 2 cells with the learned potential PET-MAD, 64 runs (166 atoms): 2,166 to 7,622 s each on 4 vCPUs (AMD EPYC, Intel Xeon).", "r²SCAN relaxation, 128 runs (166 atoms): 136 to 1,329 s each on 16 vCPUs (AMD EPYC, Intel Xeon).", "HSE06 single point, 4 runs (166 atoms): 404 to 640 s each on 16 vCPUs (AMD EPYC, Intel Xeon)."]}